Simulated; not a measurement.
{"formula": "Sr2ZnBiSb", "space_group": "Cmc2_1", "property": "orbital make-up of the electronic states", "method": {"name": "r²SCAN+rVV10, with Löwdin's projections of the states", "program": "our DFT code", "known_error": "In our tests on 61 crystals, our DFT code and VASP agreed within 0.05 eV on a centre and 1 point on a share nine times in ten, but another choice of orbitals often changes a share by 10 to 60% of itself, and typically moves a centre by 0.1 eV, or by 0.3 for an early metal's d and 0.7 for a metal's p."}, "notes": ["Our DFT code projects the states on free atoms' orbitals, made orthogonal by Löwdin's method, and our own script averages over energy, so counts and shares are approximate.", "A shell's centre is the mean energy of the middle 80% of its filled states, over all its element's atoms, and its marks are the means around their 10% and 90% points. Its count includes its share of the bonds, so a formally empty shell has one too.", "In our tests against measurement (in arXiv:1505.05245 and arXiv:2007.11150), r²SCAN put the d states of Zn and Cd 1.6 to 3.2 eV too high.", "Energies are from the valence-band top, and states are counted down to −17 eV. A shell may have gaps between its marks, so its centre is a mean and needn't be a level. Weight in a distant band can pull a mark far out, and the centre too.", "The shares of the highest filled and the lowest empty state are means over any states that are degenerate with them. Those within 0.3 eV can differ, since a flatter band nearby can outweigh that state.", "The rest of the states lies in shells that aren't named, such as most elements' outer s, or in no orbital, as between the atoms. At the lowest empty state it is so large that the named shells are a poor description. Most metals' empty p shells aren't projected on, so their neighbours' counts and shares take in part of that weight.", "The empty d shell of Sr is projected on for the shares, and not for the counts.", "The d shell of Sr is wide enough to take in part of the neighbours' states, so its weight in the filled states can be too high.", "These states are calculated without spin–orbit coupling, which would split Bi 6p and Sb 5p, and could mix or swap the make-up of the band edges.", "The remaining notes are on the crystal's structure and ground state.", "The ground state's two gaps alone don't show whether spin–orbit coupling has inverted the bands.", "Without spin–orbit coupling, the gap in r²SCAN+rVV10 of a compound of Pb, Bi or Po can be far wider than the real one, as it is in PbTe and Bi₂Te₃.", "With spin–orbit coupling a gap in r²SCAN+rVV10 is usually too narrow, unless the bands are inverted, so it needn't be nearer the real one than the gap without."], "values": {"filled_shells": {"Zn 3d": {"electrons_per_atom": 10.0, "centre_eV": -7.31, "lower_mark_eV": -7.4, "upper_mark_eV": -7.2}, "Bi 6s": {"electrons_per_atom": 1.8, "centre_eV": -10.59, "lower_mark_eV": -10.8, "upper_mark_eV": -8.7}, "Bi 6p": {"electrons_per_atom": 4.8, "centre_eV": -1.74, "lower_mark_eV": -3.7, "upper_mark_eV": -0.8}, "Sb 5s": {"electrons_per_atom": 1.8, "centre_eV": -8.99, "lower_mark_eV": -9.3, "upper_mark_eV": -6.4}, "Sb 5p": {"electrons_per_atom": 4.8, "centre_eV": -1.89, "lower_mark_eV": -3.8, "upper_mark_eV": -0.8}}, "shares_within_0.3_eV_of_the_valence_band_top_percent": {"Sb 5p": 42, "Bi 6p": 41, "Sr 4d": 13, "Zn 3d": 1, "the rest": 3}, "shares_within_0.3_eV_of_the_conduction_band_bottom_percent": {"Sr 4d": 46, "Sb 5p": 14, "Bi 6p": 7, "Bi 6s": 4, "Sb 5s": 1, "the rest": 27}, "shares_of_the_highest_filled_state_percent": {"Sb 5p": 50, "Bi 6p": 42, "Sr 4d": 5, "Zn 3d": 1, "the rest": 2}, "shares_of_the_lowest_empty_state_percent": {"Sb 5p": 25, "Sr 4d": 18, "Bi 6s": 11, "Sb 5s": 4, "Bi 6p": 1, "the rest": 42}}, "structure": {"cell": {"a": 4.716, "b": 17.783, "c": 7.715}, "sites": [["Sr", "4a", 0, 0.0222, 0], ["Sr", "4a", 0, 0.2033, 0.3019], ["Zn", "4a", 0, 0.4126, 0.151], ["Bi", "4a", 0, 0.1661, 0.7372], ["Sb", "4a", 0, 0.4344, 0.7861]], "relaxed_in": "r²SCAN+rVV10", "starting_structure": "a calculated one from the Open Quantum Materials Database"}, "ground_state": {"method": "r²SCAN+rVV10", "program": "our DFT code", "energy_above_hull_meV_per_atom": 21, "magnetic_order": "none"}, "run_times": {"this_property": ["Our DFT code, r²SCAN+rVV10 single point with density of states, 2 runs (10 atoms, 196 k-points, 1,008-point k-mesh for the density of states): 69 to 76 s each on 16 vCPUs (AMD EPYC).", "Of these, the runs added for the analysis of the shells (methods run: r²SCAN+rVV10) used 18 vCPU-minutes.", "Of these, the runs added for the analysis of the band edges (methods run: r²SCAN+rVV10) used 20 vCPU-minutes.", "A calculation may also rest on runs that weren't added for it."]}}